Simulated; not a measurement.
{"title": "First ligand exchange, on β-Si₃N₄(0001) with 6.0 NH₂ and 6.0 NH per nm²: Si(OEt)₄ binds at N–H and loses OEt as EtOH", "sort": "first ligand exchange", "process": "Steps of this sort occur in a precursor's half-cycle of atomic layer deposition. These molecules and this surface are one of many combinations that were calculated for comparison, and need not be a working process.", "equation": "N–H* + Si(OEt)₄ → N–Si(OEt)₃* + EtOH", "notation": "A star marks what is bound to the surface. OEt is ethoxo.", "surface": "β-Si₃N₄(0001) with 6.0 NH₂ and 6.0 NH per nm²", "molecules": ["Si(OEt)₄, tetraethoxysilane (TEOS)", "EtOH, ethanol"], "series": [{"series": "on several surfaces: Si(OEt)₄ binds at X–H and loses OEt as EtOH", "what_changes": "the surface", "here": "β-Si₃N₄(0001) with 6.0 NH₂ and 6.0 NH per nm²"}, {"series": "on β-Si₃N₄(0001) with 6.0 NH₂ and 6.0 NH per nm²: M(OEt)₄ binds at N–H and loses OEt as EtOH", "what_changes": "the central atom M", "here": "Si"}, {"series": "on β-Si₃N₄(0001) with 6.0 NH₂ and 6.0 NH per nm²: SiL₄ binds at N–H and loses L as HL", "what_changes": "the ligand L", "here": "OEt"}, {"series": "on β-Si₃N₄(0001) with 6.0 NH₂ and 6.0 NH per nm²: a precursor of Si binds at N–H and loses OEt as EtOH", "what_changes": "the rest of the precursor", "here": "Si(OEt)₄"}], "method": {"slab": "The slab was cut from the bulk crystal, with five atomic planes. Its lowest layers are held at the bulk's places, and their cut bonds are capped with H. Its top was annealed with the learned potential PET-MAD-S 1.6, and r²SCAN+rVV10 then chose among several forms. The cell has r²SCAN+rVV10's own lattice constants. The crystal's own narrow channels run straight through the slab, to its held back. For this record DFT relaxed all but the 60 held atoms of the slab's 159 (Si₄₅N₆₉H₄₅), in a periodic cell of 13.16 by 13.16 Å at 120° (1.50 nm²) that is 30 Å high.", "dft": "Plane-wave PAW DFT in our DFT code, with a cutoff of 540 eV (around which the plane waves fade out), the Γ point alone, Gaussian smearing of 0.01 eV and a dipole correction. Each gas is one molecule in a box, at the same cutoff. Structures were converged on r²SCAN+rVV10's own forces, to 0.03 eV/Å unless a doubt says otherwise, by our optimiser, in which a learned potential only chooses the next point. Each energy is then a single point with a search for lower electronic states, magnetic ones included. The values in HSE06-D3(BJ), rev-vdW-DF2, RPBE and ωB97M-V are such single points on r²SCAN+rVV10's structures, and not those methods' own minima or saddles. RPBE has no dispersion term, so can put a state that dispersion binds, as it does a large adsorbed molecule, far too high.", "search": "Paths were searched with the potential PET-MAD (PET-MAD-S 1.6, learned from r²SCAN without spin), with D3(BJ) added. From 8 choices of reacting atoms it relaxed 288 poses with the bonds half made, tried to climb from 33 of them to saddles, and drove the bonds from 20 other starts, and found 36 paths, repeats included. The choices were of these sorts: at an NH₂ bonded to one Si, with that group's own hydrogen; at an NH bonded to two Si, with that group's own hydrogen; at an NH₂ bonded to one Si, whose proton is passed on by an NH bonded to two Si; at an NH bonded to two Si, whose proton is passed on by an NH₂ bonded to one Si. A second learned potential made 192 further searches for saddles and relaxed 200 poses of the adsorbed gas. The path that is given began as the second potential's proposal. 7 of the lowest paths were then tried in DFT. The record gives one that runs downhill from the gas if there is one, and otherwise the lowest, preferring those without side reactions. Each saddle has a negative curvature in DFT, and was followed down on both sides. A lower path, or another reaction altogether, may exist. Any barrier between the gas and the path's start wasn't searched for in DFT.", "zero_point_terms": "They are harmonic, from the vibrations of 12 atoms at and around the reacting bonds, with all the others held. Each is for r²SCAN+rVV10's own states, and needn't suit a method whose value is between others. None is given for a value whose free molecule isn't wholly among those atoms.", "warnings": "The optimiser's points go through the program's interface for dynamics, which can warn of a trajectory's energy whenever the search jumps to an unrelated structure. A real change of electronic state at a given structure shows against its single point, and is then listed as a doubt."}, "known_errors": ["This sort of step missed our check against measurements. Against 4 measured apparent activation energies, of silanes with silica's OH and of water with Al–CH₃, with zero-point terms added, r²SCAN+rVV10 was off by 0.27 eV on average (31% of their mean size), and too low in 2. On the same structures the error was 0.26 eV (30%) in HSE06-D3(BJ), 0.28 eV (33%) in rev-vdW-DF2, 0.48 eV (56%) in RPBE. Of 5 differences over 0.3 eV between those cases, r²SCAN+rVV10 had the right sign in 3, and was off by 0.45 eV (55%) on average. One reference was measured in supercritical CO₂, and one is our slope through two measured rates. No barrier of a metal precursor, or on a nitride, was checked. As a rough test of energies, one molecule's ligand exchanges in r²SCAN+rVV10 released this share of a whole cycle's measured heat, which includes the film's condensation: 72% for Al₂O₃.", "In 97 random steps of this kind, searched with one potential, a second search with twice the tries found a path more than 0.1 eV lower, or one with no barrier, in 16, where barriers averaged 0.9 eV. Three slower ones hadn't ended, and neither search can find a mechanism that wasn't among its routes.", "On our structures, mostly of non-metals, VASP's single points repeated 133 of r²SCAN+rVV10's barriers to 0.008 eV on average (1% of their mean size), and 159 reaction energies to 0.012 eV (1%). A finer k-mesh moved such values by under 0.01 eV on average (under 1%), and by 0.17 eV at most.", "Energies are electronic ones, extrapolated to no smearing, with no zero-point, thermal or entropy terms and no spin–orbit coupling. They hold for this slab and coverage, and the slab's size wasn't varied for this case."], "doubts": ["Some of these results are doubtful; see the notes after them."], "reacting_bonds": {"site_and_mechanism": "at an NH₂ bonded to one Si, with that group's own hydrogen", "bonds_to_form": ["H137–O171", "Si160–N134"], "bonds_to_break": ["N134–H137", "Si160–O171"]}, "outcome": "One saddle was found on the path.", "values": [{"quantity": "barrier", "definition": "The energy of the saddle less that of the adsorbed complex. The path itself starts 0.65 eV above the latter, and no barrier between those two was calculated.", "eV": {"r²SCAN+rVV10": 1.21, "HSE06-D3(BJ)": 1.25, "rev-vdW-DF2": 1.18, "RPBE": 1.87, "ωB97M-V": 1.29}, "agreement": "The slab's 4 methods with dispersion span 0.11 eV, or 9% of r²SCAN+rVV10's value.", "zero_point_term_to_add_eV": {"r²SCAN+rVV10": -0.1}}, {"quantity": "saddle's energy from the gas", "definition": "The energy of the saddle less that of the reactants apart. It's negative where the saddle lies below the gas's level.", "eV": {"r²SCAN+rVV10": 0.36, "HSE06-D3(BJ)": 0.36, "rev-vdW-DF2": 0.44, "RPBE": 2.16, "ωB97M-V": 0.4}, "agreement": "The slab's 4 methods with dispersion agree on the sign, and span 0.08 eV, or 22% of r²SCAN+rVV10's value. RPBE, without dispersion, has the same sign as r²SCAN+rVV10."}, {"quantity": "reverse barrier", "definition": "The energy of the saddle less that of the path's end.", "eV": {"r²SCAN+rVV10": 0.79, "HSE06-D3(BJ)": 0.85, "rev-vdW-DF2": 0.72, "RPBE": 0.95, "ωB97M-V": 0.91}, "agreement": "The slab's 4 methods with dispersion span 0.19 eV, or 24% of r²SCAN+rVV10's value.", "zero_point_term_to_add_eV": {"r²SCAN+rVV10": -0.1}}, {"quantity": "largest rise", "definition": "Each method's own largest rise from one state to a later one, between the reactants and the products, among the states that it calculated. In r²SCAN+rVV10 it's from the adsorbed complex to the saddle.", "eV": {"r²SCAN+rVV10": 1.21, "HSE06-D3(BJ)": 1.25, "rev-vdW-DF2": 1.18, "RPBE": 2.16, "ωB97M-V": 1.29}, "agreement": "The slab's 4 methods with dispersion span 0.11 eV, or 9% of r²SCAN+rVV10's value.", "zero_point_term_to_add_eV": {"r²SCAN+rVV10": -0.1}}, {"quantity": "adsorption energy", "definition": "The energy of the adsorbed complex less that of the reactants apart. It's negative where the gas binds, before it reacts. Only places near the reacting sites were searched.", "eV": {"r²SCAN+rVV10": -0.85, "HSE06-D3(BJ)": -0.89, "rev-vdW-DF2": -0.74, "RPBE": 0.29, "ωB97M-V": -0.89}, "agreement": "The slab's 4 methods with dispersion agree on the sign, and span 0.15 eV, or 18% of r²SCAN+rVV10's value. RPBE, without dispersion, has the opposite sign to r²SCAN+rVV10."}, {"quantity": "reaction energy", "definition": "The energy of the products apart less that of the reactants apart. It's negative where the step releases energy. The surface after was relaxed from this path's end, and may not be in its lowest form.", "eV": {"r²SCAN+rVV10": -0.12, "HSE06-D3(BJ)": -0.29, "rev-vdW-DF2": -0.08, "RPBE": 0.62, "ωB97M-V": -0.19}, "agreement": "The slab's 4 methods with dispersion agree on the sign, and span 0.21 eV, or 175% of r²SCAN+rVV10's value. RPBE, without dispersion, has the opposite sign to r²SCAN+rVV10."}, {"quantity": "reaction energy to the lowest product found", "definition": "The same equation's energy, to the lowest product of a separate search over sites and conformers, which a learned potential proposed and DFT relaxed. No path to that product was calculated. This case's series take this value. Its route or site, before it relaxed: at an NH₂ bonded to one Si, with that group's own hydrogen. In it N134 is bonded to H140, Si160 and Si86; Si160 is bonded to O179, O187, O171 and N134. It's the lower of the two in r²SCAN+rVV10, but in RPBE the product of the plain reaction energy lies lower.", "eV": {"r²SCAN+rVV10": -0.24, "HSE06-D3(BJ)": -0.39, "rev-vdW-DF2": -0.17, "RPBE": 0.68, "ωB97M-V": -0.32}, "agreement": "The slab's 4 methods with dispersion agree on the sign, and span 0.22 eV, or 92% of r²SCAN+rVV10's value. RPBE, without dispersion, has the opposite sign to r²SCAN+rVV10."}, {"quantity": "reaction energy before anything leaves", "definition": "The energy of the path's end less that of the reactants apart.", "eV": {"r²SCAN+rVV10": -0.42, "HSE06-D3(BJ)": -0.49, "rev-vdW-DF2": -0.28, "RPBE": 1.21, "ωB97M-V": -0.51}, "agreement": "The slab's 4 methods with dispersion agree on the sign, and span 0.23 eV, or 55% of r²SCAN+rVV10's value. RPBE, without dispersion, has the opposite sign to r²SCAN+rVV10."}, {"quantity": "desorption energy of what leaves", "definition": "The energy of the products apart less that of the path's end. It includes the surface's relaxation afterwards, and no barrier to it was searched for.", "eV": {"r²SCAN+rVV10": 0.3, "HSE06-D3(BJ)": 0.2, "rev-vdW-DF2": 0.2, "RPBE": -0.59, "ωB97M-V": 0.31}, "agreement": "The slab's 4 methods with dispersion agree on the sign, and span 0.11 eV, or 37% of r²SCAN+rVV10's value. RPBE, without dispersion, has the opposite sign to r²SCAN+rVV10."}], "rate_constants": {"about": "log₁₀ of rates in s⁻¹ over one saddle at one site, by harmonic transition-state theory. Each takes its method's energies, and r²SCAN+rVV10's quantum vibrations of the atoms that the zero-point terms cover, with those under 50 cm⁻¹ raised to that. The spread is that of the methods with dispersion. It isn't the whole error, since tunnelling, other paths, anharmonic motion and the other atoms' entropy are left out. None is given where a barrier is too low for the theory, or from a molecule that the method binds by under 3kT. They haven't been checked against measurements, and aren't rates of growth or etching.", "tables": [{"of": "From the adsorbed complex over the saddle. The molecule can desorb instead, so this doesn't rank gases by how readily they react.", "rates": [{"celsius": 100, "log10_per_second": {"r²SCAN+rVV10": -2.6, "HSE06-D3(BJ)": -3.1, "rev-vdW-DF2": -2.1, "RPBE": null, "ωB97M-V": -3.7}, "spread_in_decades": 1.6}, {"celsius": 200, "log10_per_second": {"r²SCAN+rVV10": 0.6, "HSE06-D3(BJ)": 0.2, "rev-vdW-DF2": 1.0, "RPBE": null, "ωB97M-V": -0.3}, "spread_in_decades": 1.3}, {"celsius": 300, "log10_per_second": {"r²SCAN+rVV10": 2.7, "HSE06-D3(BJ)": 2.3, "rev-vdW-DF2": 3.0, "RPBE": null, "ωB97M-V": 1.9}, "spread_in_decades": 1.1}, {"celsius": 400, "log10_per_second": {"r²SCAN+rVV10": 4.1, "HSE06-D3(BJ)": 3.8, "rev-vdW-DF2": 4.4, "RPBE": null, "ωB97M-V": 3.5}, "spread_in_decades": 0.9}]}, {"of": "Backwards from the path's end over the saddle. The molecule can desorb instead, so this doesn't rank gases by how readily they react.", "rates": [{"celsius": 100, "log10_per_second": {"r²SCAN+rVV10": 3.3, "HSE06-D3(BJ)": 2.4, "rev-vdW-DF2": 4.2, "RPBE": null, "ωB97M-V": 1.6}, "spread_in_decades": 2.6}, {"celsius": 200, "log10_per_second": {"r²SCAN+rVV10": 5.2, "HSE06-D3(BJ)": 4.6, "rev-vdW-DF2": 5.9, "RPBE": null, "ωB97M-V": 3.9}, "spread_in_decades": 2.0}, {"celsius": 300, "log10_per_second": {"r²SCAN+rVV10": 6.5, "HSE06-D3(BJ)": 6.0, "rev-vdW-DF2": 7.1, "RPBE": null, "ωB97M-V": 5.5}, "spread_in_decades": 1.6}, {"celsius": 400, "log10_per_second": {"r²SCAN+rVV10": 7.4, "HSE06-D3(BJ)": null, "rev-vdW-DF2": null, "RPBE": null, "ωB97M-V": 6.5}}]}]}, "states": {"about": "All of these are r²SCAN+rVV10's, unless a key names another method. An atom's number is its place in the cell, and a bonded neighbour is any atom within about 1.3 times the sum of the covalent radii, which at a saddle can be a mere contact. Energies count from the surface before the step, with any arriving gas far away. An imaginary wavenumber is from DFT's curvature along a direction that the optimiser's model gave, so its size is a lower limit. Stiff vibrations are the harmonic ones above 1300 cm⁻¹, of the atoms around the reacting bonds alone. A slab's gap and edges are those of the whole thin slab at its k-points, surface states and underside included, so they aren't the material's own. Where a molecule has no bound empty level, its LUMO is a state of its box. The dipole is the whole cell's, and is positive where its positive end is on top.", "in_order": [{"state": "the surface before the step", "is": "a minimum", "lengths_Å": {"N134–H137": 1.01}, "stiff_vibrations_per_cm": [1536, 3522, 3624], "bonded_neighbours_Å": {"N134": "H140 1.01, H137 1.01, Si86 1.73", "H137": "N134 1.01"}, "bader_charges_e": {"N134": -1.57, "H137": 0.36}, "gap_eV": {"r²SCAN+rVV10": 3.73, "HSE06-D3(BJ)": 4.21}, "band_edges_from_the_vacuum_eV": {"r²SCAN+rVV10": {"highest_filled": -4.25, "lowest_empty": -0.52}, "HSE06-D3(BJ)": {"highest_filled": -4.84, "lowest_empty": -0.63}}, "dipole_e_Å": 0.76}, {"state": "the arriving gas", "is": "a molecule of SiC₈H₂₀O₄", "lengths_Å": {"Si160–O171": 1.63}, "stiff_vibrations_per_cm": [1399, 1510, 3011, 3058], "bonded_neighbours_Å": {"Si160": "O187 1.63, O179 1.63, O163 1.63, O171 1.63", "O171": "C170 1.43, Si160 1.63"}, "bader_charges_e": {"Si160": 3.32, "O171": -1.42}, "homo_lumo_gap_eV": {"r²SCAN+rVV10": 6.56, "HSE06-D3(BJ)": 7.1}}, {"state": "the adsorbed complex", "is": "a minimum off the path, the lowest that was found with the gas whole, which may lie at another site", "energy_eV": -0.85, "lengths_Å": {"Si160–O171": 1.62, "O179–H155": 2.07, "O163–H137": 2.35}, "stiff_vibrations_per_cm": [1395, 1513, 1542, 2988, 3044, 3507, 3619], "bonded_neighbours_Å": {"H137": "N134 1.01", "H155": "N152 1.01", "Si160": "O187 1.62, O171 1.62, O179 1.63, O163 1.63", "O163": "C162 1.44, Si160 1.63", "O171": "C170 1.43, Si160 1.62", "O179": "C178 1.44, Si160 1.63"}, "bader_charges_e": {"H137": 0.39, "H155": 0.41, "Si160": 3.32, "O163": -1.41, "O171": -1.42, "O179": -1.42, "sum over the atoms from the gas": -0.01}, "gap_eV": {"r²SCAN+rVV10": 3.67, "HSE06-D3(BJ)": 4.11}, "dipole_e_Å": 0.81}, {"state": "the path's start", "is": "a minimum", "energy_eV": -0.19, "lengths_Å": {"H137–O171": 2.28, "Si160–N134": 1.94, "N134–H137": 1.02, "Si160–O171": 1.73}}, {"state": "the saddle", "is": "a saddle", "energy_eV": 0.36, "lengths_Å": {"H137–O171": 1.36, "Si160–N134": 1.81, "N134–H137": 1.16, "Si160–O171": 2.24}, "angles_deg": {"N134–H137–O171": 140, "Si160–O171–H137": 65, "H137–N134–Si160": 85, "O171–Si160–N134": 70}, "imaginary_wavenumber_per_cm": 559, "stiff_vibrations_per_cm": [1390, 1486, 1581, 1935, 2942, 2987, 3291], "bonded_neighbours_Å": {"N134": "H140 1.03, H137 1.16, Si86 1.79, Si160 1.81", "H137": "N134 1.16", "Si160": "O179 1.63, O187 1.64, O163 1.67, O171 2.24, N134 1.81", "O171": "C170 1.41, Si160 2.24"}, "bader_charges_e": {"N134": -1.87, "H137": 0.54, "Si160": 3.28, "O171": -1.24}, "gap_eV": {"r²SCAN+rVV10": 3.81, "HSE06-D3(BJ)": 4.29}, "dipole_e_Å": 0.54}, {"state": "the path's end", "is": "a minimum", "energy_eV": -0.42, "lengths_Å": {"H137–O171": 0.97, "Si160–N134": 1.72, "N134–H137": 2.02, "Si160–O171": 3.07}, "stiff_vibrations_per_cm": [1303, 1447, 1499, 2973, 3014, 3341, 3521], "bonded_neighbours_Å": {"N134": "H140 1.03, Si160 1.72, Si86 1.76", "H137": "O171 0.97", "Si160": "O179 1.63, O163 1.63, O187 1.64, N134 1.72", "O171": "H137 0.97, C170 1.42"}, "bader_charges_e": {"N134": -2.01, "H137": 0.58, "Si160": 3.29, "O171": -1.16}, "gap_eV": {"r²SCAN+rVV10": 3.61, "HSE06-D3(BJ)": 4.04}, "dipole_e_Å": 0.81}, {"state": "the surface after the step", "is": "a minimum", "lengths_Å": {"Si160–N134": 1.69}, "stiff_vibrations_per_cm": [3333], "bonded_neighbours_Å": {"N134": "H140 1.02, Si160 1.69, Si86 1.73", "Si160": "O163 1.64, O179 1.64, O187 1.64, N134 1.69"}, "bader_charges_e": {"N134": -2.05, "Si160": 3.3}, "gap_eV": {"r²SCAN+rVV10": 3.68, "HSE06-D3(BJ)": 4.12}, "band_edges_from_the_vacuum_eV": {"r²SCAN+rVV10": {"highest_filled": -4.27, "lowest_empty": -0.59}, "HSE06-D3(BJ)": {"highest_filled": -4.87, "lowest_empty": -0.75}}, "dipole_e_Å": 0.74}, {"state": "the leaving gas", "is": "a molecule of C₂H₆O", "lengths_Å": {"H137–O171": 0.96}, "stiff_vibrations_per_cm": [1436, 1520, 2966, 2993, 3826], "bonded_neighbours_Å": {"H137": "O171 0.96", "O171": "H137 0.96, C170 1.43"}, "bader_charges_e": {"H137": 0.56, "O171": -1.11}, "homo_lumo_gap_eV": {"r²SCAN+rVV10": 6.35, "HSE06-D3(BJ)": 6.97}}]}, "structures": {"about": "Positions in Å of the reacting groups and the atoms that hold them, with the vacuum along +z. The slab is periodic in its plane, so two bonded atoms may be printed a cell apart. The minima and saddles are r²SCAN+rVV10's.", "the path's start": "Si86 1.51 9.84 12.98; N134 1.86 8.87 14.47; H137 2.76 8.40 14.37; H140 1.18 8.11 14.43; Si160 1.84 9.68 16.24; C161 -1.32 9.84 17.81; C162 -0.76 10.64 16.64; O163 0.17 9.91 15.85; H164 -0.53 9.57 18.51; H165 -1.80 8.92 17.47; H166 -2.06 10.44 18.34; H167 -0.30 11.55 17.02; H168 -1.57 10.94 15.97; C169 5.19 8.25 17.41; C170 4.18 8.26 16.28; O171 3.57 9.52 16.18; H172 5.73 7.30 17.44; H173 5.91 9.06 17.28; H174 4.68 8.40 18.36; H175 4.69 8.01 15.33; H176 3.44 7.46 16.46; C177 2.61 11.46 19.05; C178 2.93 11.82 17.62; O179 1.97 11.27 16.73; H180 1.61 11.80 19.32; H181 2.64 10.38 19.19; H182 3.32 11.92 19.74; H183 2.90 12.91 17.48; H184 3.93 11.46 17.36; C185 0.60 6.72 18.62; C186 0.85 7.35 17.26; O187 1.64 8.51 17.41; H188 0.04 7.40 19.26; H189 0.02 5.80 18.51; H190 1.55 6.48 19.10; H191 1.38 6.63 16.62; H192 -0.10 7.58 16.76", "the saddle": "Si86 1.52 9.84 12.98; N134 1.94 8.92 14.46; H137 3.04 8.82 14.77; H140 1.59 7.96 14.31; Si160 1.68 9.54 16.14; C161 -1.34 9.71 17.93; C162 -0.78 10.58 16.81; O163 0.05 9.84 15.93; H164 -0.55 9.33 18.56; H165 -1.90 8.87 17.52; H166 -2.02 10.30 18.55; H167 -0.22 11.42 17.24; H168 -1.59 10.99 16.21; C169 5.11 8.23 17.73; C170 4.42 7.92 16.42; O171 3.85 9.07 15.84; H172 5.59 7.34 18.14; H173 5.88 8.99 17.58; H174 4.40 8.61 18.46; H175 5.14 7.48 15.72; H176 3.65 7.15 16.60; C177 2.73 11.15 18.97; C178 3.18 11.38 17.54; O179 2.16 11.03 16.61; H180 1.82 11.73 19.18; H181 2.51 10.10 19.14; H182 3.51 11.46 19.67; H183 3.39 12.44 17.38; H184 4.08 10.81 17.32; C185 0.98 6.49 18.57; C186 0.99 7.17 17.22; O187 1.71 8.39 17.32; H188 0.47 7.12 19.31; H189 0.45 5.54 18.52; H190 2.00 6.31 18.91; H191 1.48 6.53 16.48; H192 -0.03 7.36 16.87", "the path's end": "Si86 1.52 9.82 13.03; N134 1.94 9.00 14.53; H137 3.72 8.75 15.45; H140 1.76 8.00 14.39; Si160 1.43 9.60 16.05; C161 -1.52 9.77 17.94; C162 -0.98 10.66 16.83; O163 -0.17 9.93 15.93; H164 -0.70 9.36 18.54; H165 -2.07 8.93 17.51; H166 -2.19 10.33 18.59; H167 -0.41 11.49 17.26; H168 -1.80 11.08 16.24; C169 5.38 7.75 18.00; C170 4.75 7.58 16.63; O171 4.41 8.86 16.13; H172 5.72 6.79 18.39; H173 6.23 8.42 17.94; H174 4.66 8.18 18.70; H175 5.45 7.08 15.95; H176 3.86 6.95 16.70; C177 2.07 11.57 18.85; C178 2.95 11.18 17.69; O179 2.18 10.97 16.50; H180 1.49 12.47 18.62; H181 1.37 10.77 19.10; H182 2.67 11.78 19.74; H183 3.66 11.98 17.47; H184 3.52 10.27 17.91; C185 1.29 6.50 18.50; C186 1.09 7.20 17.18; O187 1.67 8.50 17.24; H188 0.81 7.07 19.30; H189 0.85 5.50 18.48; H190 2.35 6.42 18.73; H191 1.57 6.63 16.37; H192 0.02 7.28 16.93"}, "notes_on_the_results": {"doubts": ["The path's start lies 0.65 eV above the adsorbed complex. No path up to it was converged, so a higher saddle may lie there. Or a much easier way may start from that complex."]}, "run_times": ["search for the step's paths with the learned potential PET-MAD and D3(BJ) (192 atoms): 12,449 s on 16 vCPUs (Intel Xeon).", "first guesses at the step's saddles with the learned potential PET-MAD and D3(BJ) (192 atoms): 1,101 s on 16 vCPUs (AMD EPYC).", "searches for saddles and their ends with a learned potential, and not DFT, 3 runs (192 atoms): 37 to 544 s each on one shared H100.", "turning groups about their bonds, with no energies: 7 s on 4 vCPUs (AMD EPYC).", "relaxations with a learned potential, and not DFT, 2 runs (183 to 192 atoms): 45 to 76 s each on one shared H100.", "checks of the proposed structures with the learned potential PET-MAD and D3(BJ), 2 runs (192 atoms): 108 to 2,139 s each on 8 vCPUs (AMD EPYC, Intel Xeon).", "r²SCAN+rVV10 relaxation in our DFT code, with the learned potential PET-MAD choosing the steps, 10 runs (159 to 192 atoms): 50 to 158 s each on 16 vCPUs (AMD EPYC).", "r²SCAN+rVV10 single point in our DFT code, with a search for lower electronic states, 13 runs (159 to 192 atoms): 71 to 145 s each on 16 vCPUs (AMD EPYC, Intel Xeon).", "r²SCAN+rVV10 relaxation of a molecule in our DFT code, with the learned potential PET-MAD choosing the steps (33 atoms): 28 s on 16 vCPUs (AMD EPYC).", "r²SCAN+rVV10 single point of a molecule in our DFT code, with a search for lower electronic states (33 atoms): 28 s on 16 vCPUs (AMD EPYC).", "r²SCAN+rVV10 search for saddles and their ends in our DFT code, with the learned potential PET-MAD choosing the steps (192 atoms): 1,502 s on 16 vCPUs (AMD EPYC).", "search for the lowest product with the learned potential PET-MAD and D3(BJ) (192 atoms): 904 s on 16 vCPUs (Intel Xeon).", "r²SCAN+rVV10 relaxation of a molecule in our DFT code, with the learned potential PET-MAD choosing the steps, 2 runs (9 atoms): 15 to 18 s each on 8 vCPUs (AMD EPYC).", "r²SCAN+rVV10 single point of a molecule in our DFT code, with a search for lower electronic states, 2 runs (9 atoms): 29 to 32 s each on 8 vCPUs (AMD EPYC).", "rev-vdW-DF2 single point in our DFT code, with a search for lower electronic states, 2 runs (159 to 183 atoms): 43 to 52 s each on 16 vCPUs (AMD EPYC).", "RPBE single point in our DFT code, with a search for lower electronic states, 2 runs (159 to 183 atoms): 31 to 48 s each on 16 vCPUs (AMD EPYC).", "HSE06-D3(BJ) single point in our DFT code, with a search for lower electronic states, 2 runs (159 to 183 atoms): 17 to 21 s each on one H100.", "ωB97M-V single point in our DFT code, with a search for lower electronic states (183 atoms): 36 s on one H100.", "rev-vdW-DF2 single point of a molecule in our DFT code, with a search for lower electronic states (33 atoms): 34 s on 16 vCPUs (AMD EPYC).", "RPBE single point of a molecule in our DFT code, with a search for lower electronic states (33 atoms): 18 s on 16 vCPUs (AMD EPYC).", "HSE06-D3(BJ) single point of a molecule in our DFT code, with a search for lower electronic states (33 atoms): 10 s on one H200.", "ωB97M-V single point of a molecule in our DFT code, with a search for lower electronic states (33 atoms): 16 s on one H200.", "rev-vdW-DF2 single point of a molecule in our DFT code, with a search for lower electronic states (9 atoms): 22 s on 8 vCPUs (Intel Xeon).", "RPBE single point of a molecule in our DFT code, with a search for lower electronic states (9 atoms): 11 s on 8 vCPUs (Intel Xeon).", "HSE06-D3(BJ) single point of a molecule in our DFT code, with a search for lower electronic states (9 atoms): 28 s on 8 vCPUs (AMD EPYC).", "ωB97M-V single point of a molecule in our DFT code, with a search for lower electronic states (9 atoms): 46 s on 8 vCPUs (AMD EPYC).", "ωB97M-V single point in our DFT code, with a search for lower electronic states (159 atoms): 26 s on one H200.", "rev-vdW-DF2 single points on 4 structures in our DFT code, with a search for lower electronic states (192 atoms): 252 s on 16 vCPUs (AMD EPYC).", "RPBE single points on 4 structures in our DFT code, with a search for lower electronic states (192 atoms): 165 s on 16 vCPUs (AMD EPYC).", "HSE06-D3(BJ) single points on 4 structures in our DFT code, with a search for lower electronic states (192 atoms): 65 s on one H200.", "ωB97M-V single points on 4 structures in our DFT code, with a search for lower electronic states (192 atoms): 115 s on one H200.", "r²SCAN+rVV10 force constants by finite differences in our DFT code, 6 runs (33 to 192 atoms): 237 to 2,225 s each on 16 vCPUs (AMD EPYC, Intel Xeon).", "r²SCAN+rVV10 force constants by finite differences in our DFT code (9 atoms): 146 s on 8 vCPUs (AMD EPYC)."]}